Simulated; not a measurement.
{"formula": "Ta4AuC2P", "space_group": "P-6m2", "property": "optical response and colour of a metal", "method": {"name": "r²SCAN", "program": "dft", "known_error": "In our tests on 21 metals, its reflectance near 633 nm missed the measured one by 4 percentage points in the median, but by 19 to 28 in copper, TiN and AuAl₂, and in an earlier test by 38 in VN."}, "notes": ["The spectrum is that of independent particles, without local fields or spin–orbit coupling. The free electrons' damping isn't calculated, but taken as 0.1 eV. The transitions between bands are smeared by 0.1 eV, and their lifetimes, which would smooth peaks and dips, are left out.", "A reflectance is a flat surface's at normal incidence, and the colour is that of its mirror reflection in daylight. They and ε are means over polarisations. The film is free-standing and has that mean ε, and the sunlight is AM1.5G. The sphere is far smaller than the wavelength, and a value for a range is a mean over photon energy.", "The lowest plasmon is taken as the first energy at which ε₁ rises through zero with an ε₂ under 2, or under 5 if that zero is sharp. The strongest peak of energy loss can lie far higher. Over 8 eV ε₁ often grazes zero, so the plasmon can be many eV wide, and another zero could have counted. Its energy hasn't been tested against measurement."], "values": {"unscreened_plasma_energy_of_free_electrons_eV": 4.1, "least_unscreened_plasma_energy_over_polarisations_eV": 3.31, "polarisation_of_plasmon_and_onset": "across c", "lowest_plasmon_eV": 22.16, "interband_onset_eV": null, "reflectance_percent": {"450 nm": 44, "550 nm": 53, "633 nm": 55, "650 nm": 55}, "permittivity_at_633_nm": {"ε1": -0.21, "ε2": 21}, "interband_ε2": {"0.5 eV": 38, "0.75 eV": 34, "1 eV": 43, "1.25 eV": 43, "1.5 eV": 33, "2 eV": 21, "3 eV": 14, "5 eV": 11}, "plasmonic_quality_−ε1/ε2_at_633_nm": 0.01, "colour_CIELAB": {"L*": 78, "a*": -1, "b*": 7, "C*": 7}, "sunlight_absorbed_by_an_opaque_piece_percent": 42, "daylight_through_a_10_nm_film_percent": 23, "width_of_hyperbolic_range_eV": 0.0, "absorption_of_a_small_sphere_in_water_um2_per_um3": {"400 to 700 nm": 15, "700 to 1350 nm": 4.2}, "mean_interband_ε2_from_800_to_2500_nm": 39}, "structure": {"cell": {"a": 3.235, "c": 12.474}, "sites": [["Ta", "2g", 0, 0, 0.362], ["Ta", "2h", "1/3", "2/3", 0.1757], ["Au", "1a", 0, 0, 0], ["C", "2i", "2/3", "1/3", 0.2641], ["P", "1d", "1/3", "2/3", 0.5]], "relaxed_in": "r²SCAN", "starting_structure": "a calculated one from the Open Quantum Materials Database"}, "ground_state": {"method": "r²SCAN", "program": "dft", "energy_above_hull_meV_per_atom": 36, "magnetic_order": "none"}, "notes_on_the_results": {"notes": ["The free electrons' plasma energy is 4.10 eV (4.4 across c and 3.3 along c). The plasmon is given for light polarised across c, where the crystal conducts best. That polarisation's ε₁ first rises through zero at 0.79 eV, but with an ε₂ of 32 that is too damped to count as a plasmon. The lowest zero that is sharp, or has little loss, is the plasmon at 22.16 eV.", "Up to 8 eV, the mean ε₂ of the transitions between bands has a local peak of 47 at 1.1 eV. For light polarised across c, the ε₂ of the transitions between bands is already over 1 at 0.3 eV, the lowest energy that is looked at, so no onset is given. A clear window, in which it stays under 1 just above the plasmon, is looked for only where the plasmon lies under 5 eV.", "At 633 nm, by axis, ε is 0.33 + 22i across c and −1.3 + 20i along c.", "The absorption of a small sphere of it in water has no strong, clear peak between 0.5 and 5 eV, but rises to 45 μm² per μm³ by 5 eV. The sphere's plasmon needs ε₁ near −3.5 and a small ε₂.", "From 6.29 eV to 7.47 eV, ε₁ is negative for one polarisation and positive for another, and that is the widest of several such stretches. But to count as hyperbolic it has to be larger in size than ε₂ in both, and no such range is 0.05 eV wide. Within that stretch it comes nearest at 7.35 eV, where ε is −1.1 + 8.0i across c and 1.5 + 11i along c."]}, "run_times": {"this_property": ["r²SCAN single point with independent-particle optics (8 atoms, 676 k-points, 100 bands, k·p interpolation between the k-points): 76 s on 4 vCPUs (AMD EPYC)."]}}